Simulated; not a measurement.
{"stack_from_the_bottom_up": "W(001) | about 7.5 O atoms per nm² | W(001)", "subject": "The electrical resistance and the adhesion of a join that holds foreign atoms, such as an etch, a precursor or the air leaves, as at the floor of a via in a chip's wiring.", "series": ["Conductors on both sides of about 7.5 O atoms per nm² (what changes is the conductor)", "O between two crystals of W(001) (what changes is its amount)", "About 7.5 foreign atoms per nm² between two crystals of W(001) (what changes is their element)"], "method": {"structure": "Plane-wave PAW r²SCAN in our DFT code, at 0 K, with a smooth cutoff centred on 540 eV and no spin–orbit coupling. The slab has 86 atoms and 60 Å², with vacuum beyond it and a dipole correction. Its crystals share one plane lattice, at which each bulk was relaxed along the normal. Each lead's outer planes keep that bulk's spacing, and the upper ones move as one block. The rest was relaxed with 12 k-points in the plane and 0.2 eV of Gaussian smearing, without spin.", "search": "The learned potentials PET-MAD-XS and PET-MAD proposed forms, in 2,250 relaxations and short anneals. Those varied each crystal's translation and twin, the foreign atoms' places, and the number of each lead's atoms at its face (by whole formula units), which come from or go to its bulk. The first, independent searches ended 0.00, 0.09, 0.09 and 0.09 J/m² over PET-MAD's lowest, and others went on from their forms, so a lower one may well exist. r²SCAN relaxed 13 forms, and the lowest that kept both leads' crystals whole is given. The faces, their orientation and the repeat were chosen, and the foreign atoms were kept at the join and from forming a gas's molecules, so their loss wasn't tried.", "resistance": "Landauer transmission at zero bias between two semi-infinite perfect crystals, from plane-wave PAW DFT in our DFT code, in r²SCAN, PBEsol, LAK (the meta-GGA of Lebeda, Aschebrock and Kümmel) and PBEsol+SOC (with spin–orbit coupling), all on one structure. The junction's potential comes from a slab of 158 atoms, with about 15 Å or more of each crystal, k-points that span 38 Å or more, a Gaussian smearing of 0.1 eV and no search for lower electronic states. Each crystal's potential comes from a bulk run of its own. The plane waves fade out smoothly around 540 eV in r²SCAN, 510 eV in PBEsol, 570 eV in LAK and 510 eV in PBEsol+SOC. The conductance per area, G, is averaged over the electrons' energies at 300 K, with the atoms at rest, and is summed over 86 inequivalent k-points in r²SCAN, on a fixed mesh of 14×12. With G₁ and G₂ the perfect crystals' ballistic conductances, the specific resistance is 1/G − (1/G₁ + 1/G₂)/2, a formula that takes the arriving electrons' directions to be randomised. 1 fΩ m² is 10⁻¹⁵ Ω m².", "adhesion": "The work of separation is the least that was found for a cut at the join, with the foreign atoms free to take any place on either face, so a fast crack may need more. The leads' atoms only relax after each such move, though that can rebuild a face. None comes from or goes to the bulk on parting, so the faces keep any vacancies of the join. The potentials relaxed 1,171 partings, and r²SCAN their best 6. Those came from two independent searches, whose works differed by 0.04 J/m² (1.0%). They tried other places for the foreign atoms only in cuts that ran among them or within about a plane of the nearest, though then from any depth, and only relaxed the other cuts. Each half keeps the stack's plane lattice, and was shaken and relaxed by r²SCAN, with no other search for reconstructions. The energies are single points with 30 k-points and 0.15 eV of smearing, extrapolated to none, each with a search for lower electronic states, which tries other magnetic orders in r²SCAN only. PBEsol and RPBE use r²SCAN's structures, scaled evenly to their own mean volume of the two leads."}, "checks_and_errors": {"resistance": "This method missed its lab check. On sharp joins of 27 pairs of elemental metals, the main method differed from the resistances measured in cold, mostly sputtered multilayers by a factor of 1.8 on average, with 16 too high, and several off by over threefold. A magnet counted by a quarter of the sum of its two spins' resistances. Without the 4 pairs that mix most in those samples the mean factor was 1.6. Where two pairs' measurements differ by over 75%, it ordered them rightly 83% of the time. Through a layer of h-BN it was many orders of magnitude under the one measurement, whose transferred sheet may not have been in clean contact. We found no usable measurement for a conducting liner, a residue or a compound's join. As a second code, SIESTA with TBtrans repeated 88 of our smaller junctions in PBEsol, on the same structures and by the same formula. Of those, 53 had a liner or residue, and 81 were drawn at random. It gave no result on 2 more. It hadn't finished 2 more. Our DFT code's whole resistance differed from SIESTA's by a median 1.9%, and by at most 17%.", "adhesion": "Works of adhesion missed our lab check, on 12 similar pairs, nearly all with Cu. Clean cells at 0 K differed from the measurements, most of which were made hot, by 99% of their size on average (10 too high).", "our_tests_of_these_stacks": "In 12 stacks, longer leads with refined k-points moved the resistance by under 4%, but by 9% through graphene. In eight, denser k-points moved the work by under 1%. The structure is far less sure. Nearly tied forms have differed twofold in resistance. In ten such joins a repeat of 1.6 to 2 times the area, with nearly the same amount, changed the resistance by a median 11% and by up to 33%. It changed the work by a median 11% and by up to 43%, except that the weakest join's doubled. Those changes include any misses of the searches. In 12 drawn at random, a search of twice the effort from another seed ended over 0.01 J/m² lower twice and higher twice, by up to 0.09 J/m² (about 4% of a typical work). ", "limits": "A join with foreign atoms is in the lowest form that was found with the conductors' faces free to rearrange, and not as a process would leave it. Leads of one conductor are aligned or twinned, so their clean join has no ordinary grain boundary and little or no resistance, whereas two conductors' has its own. The repeat is too small for wide islands. Semilocal functionals can make an oxide or a halide conduct too well."}, "layers_in_r²SCAN": {"lower W": {"crystal": "bcc", "surface_cells": 6, "principal_strains_in_the_plane_percent": [0.0, 0.0], "strain_along_the_normal_percent": 0.0}, "O": {"atoms": {"O": 5}, "atoms_per_nm2": 8.3, "range_of_their_heights_A": 1.65}, "upper W": {"crystal": "bcc", "surface_cells": 6, "principal_strains_in_the_plane_percent": [0.0, 0.0], "strain_along_the_normal_percent": 0.0, "least_angle_between_its_closest_rows_and_those_of_the_crystal_below_deg": 0}, "the_conductor's_atoms_at_the_join_beyond_two_perfect_faces": -3}, "resistance": {"by_method": {"r²SCAN": {"specific_resistance_fOhm_m2": 1.32, "conductance_per_fOhm_m2": 0.4076, "perfect_crystal's_ballistic_conductance_per_fOhm_m2": 0.886, "percent_of_channels_reflected": 54.0, "change_in_the_resistance_on_every_other_k_point_percent": 0.1}, "PBEsol": {"specific_resistance_fOhm_m2": 1.25, "conductance_per_fOhm_m2": 0.4362, "perfect_crystal's_ballistic_conductance_per_fOhm_m2": 0.958, "percent_of_channels_reflected": 54.5, "change_in_the_resistance_on_every_other_k_point_percent": 0.7}, "LAK": {"specific_resistance_fOhm_m2": 1.41, "conductance_per_fOhm_m2": 0.3706, "perfect_crystal's_ballistic_conductance_per_fOhm_m2": 0.775, "percent_of_channels_reflected": 52.2, "change_in_the_resistance_on_every_other_k_point_percent": 2.1}, "PBEsol+SOC": {"specific_resistance_fOhm_m2": 1.5, "conductance_per_fOhm_m2": 0.3673, "perfect_crystal's_ballistic_conductance_per_fOhm_m2": 0.819, "percent_of_channels_reflected": 55.2, "change_in_the_resistance_on_every_other_k_point_percent": 0.1}}, "range_across_methods_as_percent_of_their_mean": 18.5, "what_it_adds_to_a_via_of_10_by_10_nm_in_r²SCAN_ohm": 13.2}, "adhesion": {"the weakest cut": {"work_of_separation_J_m2": {"r²SCAN": 4.22, "PBEsol": 4.41, "RPBE": 3.25}, "O_atoms_on_each_half": {"lower": 2, "upper": 3}, "outer_layers_of_each_relaxed_half_ending_at_its_face": {"lower": "6 W / 5 W / 2 O", "upper": "6 W / 4 W + 2 O (over 0.6 Å) / 1 O"}, "work_functions_of_the_parted_faces_in_r²SCAN_eV": {"lower half": 4.39, "upper half": 4.31}}}, "the_last_work_in_two_codes_by_r²SCAN_on_the_relaxation's_k_points_J_m2": {"VASP": 4.25, "our DFT code": 4.22}, "with_copper_for_comparison": {"Cu(111) | about 7.5 O atoms per nm² | Cu(111)": {"specific_resistance_fOhm_m2": {"r²SCAN": 1.27, "PBEsol": 1.19, "LAK": 1.32}, "work_of_separation_J_m2": {"r²SCAN": 1.55, "PBEsol": 1.49, "RPBE": 0.67}}}, "bonds_and_charges_in_r²SCAN": {"O": {"its_atoms": {"O": {"atoms": 5, "mean_bader_charge_e": -1.18, "mean_hirshfeld_moment_muB": 0.0}}, "their_neighbours": {"O-O": {"shortest_A": 2.59}, "O-W": {"shortest_A": 1.99, "within_2.53_A": {"for_each_atom": 4.0, "mean_A": 2.13}}}, "the_leads'_atoms_within_its_range_of_heights": {"W": {"atoms": 9, "mean_bader_charge_e": 0.31, "mean_hirshfeld_moment_muB": 0.0}}, "the_leads'_atoms_that_it_touches_beyond_that_range": {"W": {"atoms": 9, "mean_bader_charge_e": 0.34, "mean_hirshfeld_moment_muB": 0.0}}}, "the leads' deeper relaxed planes": {"lower W": {"W": {"atoms": 13, "mean_bader_charge_e": 0.0, "mean_hirshfeld_moment_muB": 0.0}}, "upper W": {"W": {"atoms": 14, "mean_bader_charge_e": 0.0, "mean_hirshfeld_moment_muB": 0.0}}}, "net_bader_charge_e_per_nm2": {"O": -9.8}}, "notes": ["From the bottom up, the repeat's layers of atoms around the O are 6 W / 6 W / 4 W + 3 O / 5 W + 2 O / 6 W / 6 W, with 1.6, 1.5, 1.6, 1.5 and 1.6 Å between their mean heights. The plane there that the fewest bonds between the leads' atoms cross has 68% as many as in the lower crystal, counting a bond as fading from 2.83 to 3.16 Å.", "On parting, 1 W of the leads moved by over 1 Å (up to 2.8), and the work includes whatever that rebuilding gains.", "r²SCAN found moments of up to 0.8 μB in the stack, 0.8 μB in the lower half and 0.9 μB in the upper half, counting the slab's far faces. The other methods' single points lost them, so those moments may be an artefact of r²SCAN."], "structure": {"about": "The relaxed slab. Its first 18 atoms and its next 18 are perfect crystal, which the lower and the upper lead continue.", "cell_A": [[7.0861, 0.0, 0.0], [2.8344, 8.5033, 0.0], [0.0, 0.0, 35.0]], "atoms_A": [["W", 3.543, 3.543, 9.669], ["W", 6.377, 4.96, 9.669], ["W", 2.126, 6.377, 9.669], ["W", 4.96, 7.795, 9.669], ["W", 4.96, 0.709, 9.669], ["W", 0.709, 2.126, 9.669], ["W", 1.417, 4.252, 8.084], ["W", 4.252, 5.669, 8.084], ["W", 7.086, 7.086, 8.084], ["W", 0.0, 0.0, 8.084], ["W", 2.834, 1.417, 8.084], ["W", 5.669, 2.834, 8.084], ["W", 6.377, 4.96, 6.5], ["W", 2.126, 6.377, 6.5], ["W", 4.96, 7.795, 6.5], ["W", 4.96, 0.709, 6.5], ["W", 0.709, 2.126, 6.5], ["W", 3.543, 3.543, 6.5], ["W", 5.667, 2.839, 23.79], ["W", 2.833, 1.422, 23.79], ["W", -0.001, 0.004, 23.79], ["W", 7.085, 7.091, 23.79], ["W", 4.25, 5.673, 23.79], ["W", 1.416, 4.256, 23.79], ["W", 3.542, 3.547, 25.374], ["W", 0.707, 2.13, 25.374], ["W", 4.959, 0.713, 25.374], ["W", 4.959, 7.799, 25.374], ["W", 2.124, 6.382, 25.374], ["W", 6.376, 4.965, 25.374], ["W", 1.416, 4.256, 26.959], ["W", 5.667, 2.839, 26.959], ["W", 2.833, 1.422, 26.959], ["W", -0.001, 0.004, 26.959], ["W", 7.085, 7.091, 26.959], ["W", 4.25, 5.673, 26.959], ["W", 5.109, 0.735, 15.992], ["W", 7.798, 2.18, 15.918], ["W", 3.54, 3.496, 15.918], ["W", 6.229, 4.941, 15.991], ["W", 2.826, 1.351, 14.416], ["W", 5.669, 2.837, 14.381], ["W", 8.512, 4.324, 14.416], ["W", 4.199, 5.739, 14.443], ["W", 7.086, 7.089, 14.433], ["W", 2.888, 8.437, 14.445], ["W", 0.716, 2.121, 12.82], ["W", 3.536, 3.552, 12.82], ["W", 6.359, 4.98, 12.841], ["W", 2.125, 6.388, 12.794], ["W", 4.962, 7.788, 12.794], ["W", 4.979, 0.693, 12.841], ["W", 5.669, 2.835, 11.25], ["W", 1.413, 4.249, 11.253], ["W", 4.255, 5.665, 11.242], ["W", 7.086, 7.087, 11.254], ["W", -0.003, 0.006, 11.243], ["W", 2.839, 1.422, 11.253], ["W", 0.2, 0.04, 17.467], ["W", 4.051, 5.639, 17.465], ["W", 1.437, 4.288, 17.45], ["W", 5.669, 2.839, 17.537], ["W", 2.815, 1.389, 17.449], ["W", 4.966, 0.669, 19.039], ["W", 5.047, 7.763, 19.041], ["W", 9.124, 6.418, 19.041], ["W", 6.371, 5.009, 19.039], ["W", 3.524, 3.541, 19.055], ["W", 0.727, 2.137, 19.056], ["W", 2.845, 1.409, 20.628], ["W", 0.015, 0.006, 20.625], ["W", 7.085, 7.09, 20.696], ["W", 4.236, 5.672, 20.624], ["W", 8.491, 4.269, 20.629], ["W", 5.668, 2.839, 20.642], ["W", 0.71, 2.13, 22.207], ["W", 4.962, 0.723, 22.214], ["W", 4.953, 7.801, 22.205], ["W", 2.131, 6.381, 22.205], ["W", 6.374, 4.954, 22.214], ["W", 3.539, 3.548, 22.207], ["O", 3.542, 7.089, 15.966], ["O", 6.123, 8.435, 15.907], ["O", 8.257, 7.736, 17.553], ["O", 8.049, 5.744, 15.907], ["O", 5.915, 6.444, 17.553]]}, "run_times": ["r²SCAN relaxation of a bulk crystal, in our DFT code (1 atoms): 17 s on 16 vCPUs (Intel Xeon).", "r²SCAN relaxation of the bulk crystals on their common plane lattice, in our DFT code (1 atoms): 13 s on 16 vCPUs (Intel Xeon 6975P-C).", "search for the stack's forms with the learned potentials PET-MAD-XS and PET-MAD, 7 runs (86 to 87 atoms): 1,135 to 3,568 s each on 16 vCPUs (AMD EPYC).", "r²SCAN relaxation of the stack, in our DFT code, 13 runs (86 to 92 atoms): 285 to 4,718 s each on 16 vCPUs (AMD EPYC, Intel Xeon, Intel Xeon 6975P-C).", "r²SCAN single point of a strained bulk crystal, in our DFT code (1 atoms): 24 s on 16 vCPUs (Intel Xeon).", "r²SCAN single point, in our DFT code, 3 runs (43 to 86 atoms): 3,266 to 17,081 s each on 16 vCPUs (Intel Xeon).", "search for the weakest cut with the learned potentials PET-MAD-XS and PET-MAD, 2 runs (86 atoms): 275 to 282 s each on 16 vCPUs (AMD EPYC, Intel Xeon).", "r²SCAN relaxation of one of the parted halves, in our DFT code, 12 runs (39 to 47 atoms): 147 to 364 s each on 16 vCPUs (Intel Xeon).", "PBEsol relaxation of a bulk crystal, in our DFT code (1 atoms): 8 s on 16 vCPUs (AMD EPYC).", "PBEsol single point, in our DFT code, 2 runs (43 atoms): 182 to 272 s each on 16 vCPUs (AMD EPYC, Intel Xeon).", "RPBE relaxation of a bulk crystal, in our DFT code (1 atoms): 27 s on 16 vCPUs (Intel Xeon).", "RPBE single point, in our DFT code, 2 runs (43 atoms): 443 to 498 s each on 16 vCPUs (Intel Xeon).", "PBEsol single point, in our DFT code (86 atoms): 21 s on one H100.", "RPBE single point, in our DFT code (86 atoms): 25 s on one H100.", "r²SCAN transmission in our DFT code (158 atoms): 80 s on one H100.", "PBEsol transmission in our DFT code (158 atoms): 72 s on one H100.", "LAK transmission in our DFT code (158 atoms): 85 s on one H100.", "PBEsol+SOC transmission in our DFT code (158 atoms): 367 s on one H100."]}